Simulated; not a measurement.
{"formula": "GeSi3O8", "space_group": "P3_221", "property": "infrared spectrum", "method": {"name": "r²SCAN, from the harmonic vibrations at Γ and the Born charges", "program": "dft", "known_error": "In our tests of r²SCAN on 200 measured infrared and Raman lines of 41 crystals, half of the frequencies were within 1.6% and nine in ten within 7%, soft ones worst, but no intensity was compared with a measurement."}, "notes": ["By symmetry, the optical modes are 17A1, seen in Raman spectra alone; 18A2, seen in infrared spectra alone; and 35E, seen in both Raman and infrared spectra.", "Only a few kinds of bond are examined in naming a mode's motion, so it may also stretch others.", "The lines are at their harmonic, transverse frequencies. Stability away from Γ wasn't calculated. Intensities are areas, averaged over directions and for a mole of the formula as it's written. A relative one has the largest as 100, and is null where symmetry forbids the line. Brackets give the direction of the field that is absorbed. Only the main shares of the kinetic energy are given.", "The remaining notes are on the crystal's structure and ground state.", "The gap in r²SCAN is typically 20 to 30% too narrow, by our tests."], "values": {"infrared_active_lines": 53, "strongest_line_cm-1": 1001, "its_intensity_km_per_mol": 1800, "total_intensity_km_per_mol": 9289, "highest_polar_longitudinal_frequency_cm-1": 1202, "lines": [{"frequency_cm-1": 64, "symmetry": "E (⊥ c)", "relative_intensity": 0, "raman_active": true, "kinetic_energy": "O 56%, Ge 26%, Si 18%"}, {"frequency_cm-1": 71, "symmetry": "A2 (∥ c)", "relative_intensity": 0, "raman_active": false, "kinetic_energy": "O 63%, Si 25%"}, {"frequency_cm-1": 120, "symmetry": "A2 (∥ c)", "relative_intensity": 0, "raman_active": false, "kinetic_energy": "O 79%"}, {"frequency_cm-1": 121, "symmetry": "E (⊥ c)", "relative_intensity": 0, "raman_active": true, "kinetic_energy": "O 70%, Si 18%"}, {"frequency_cm-1": 128, "symmetry": "E (⊥ c)", "relative_intensity": 0, "raman_active": true, "kinetic_energy": "O 78%"}, {"frequency_cm-1": 132, "symmetry": "A1", "relative_intensity": null, "raman_active": true, "kinetic_energy": "O 59%, Si 33%"}, {"frequency_cm-1": 132, "symmetry": "E (⊥ c)", "relative_intensity": 0, "raman_active": true, "kinetic_energy": "O 84%"}, {"frequency_cm-1": 133, "symmetry": "A2 (∥ c)", "relative_intensity": 0, "raman_active": false, "kinetic_energy": "O 81%"}, {"frequency_cm-1": 141, "symmetry": "A1", "relative_intensity": null, "raman_active": true, "kinetic_energy": "O 52%, Ge 44%"}, {"frequency_cm-1": 144, "symmetry": "E (⊥ c)", "relative_intensity": 0, "raman_active": true, "kinetic_energy": "O 84%"}, {"frequency_cm-1": 167, "symmetry": "E (⊥ c)", "relative_intensity": 0, "raman_active": true, "kinetic_energy": "O 72%, Si 26%"}, {"frequency_cm-1": 195, "symmetry": "E (⊥ c)", "relative_intensity": 0, "raman_active": true, "kinetic_energy": "Ge 57%, O 33%"}, {"frequency_cm-1": 216, "symmetry": "A1", "relative_intensity": null, "raman_active": true, "kinetic_energy": "O 72%, Si 22%"}, {"frequency_cm-1": 221, "symmetry": "A2 (∥ c)", "relative_intensity": 0, "raman_active": false, "kinetic_energy": "Ge 44%, O 36%, Si 19%"}, {"frequency_cm-1": 226, "symmetry": "A1", "relative_intensity": null, "raman_active": true, "kinetic_energy": "O 66%, Si 30%"}, {"frequency_cm-1": 232, "symmetry": "E (⊥ c)", "relative_intensity": 1, "raman_active": true, "kinetic_energy": "O 66%, Si 31%"}, {"frequency_cm-1": 245, "symmetry": "E (⊥ c)", "relative_intensity": 3, "raman_active": true, "kinetic_energy": "O 81%"}, {"frequency_cm-1": 277, "symmetry": "A2 (∥ c)", "relative_intensity": 2, "raman_active": false, "kinetic_energy": "O 76%, Si 21%"}, {"frequency_cm-1": 277, "symmetry": "E (⊥ c)", "relative_intensity": 0, "raman_active": true, "kinetic_energy": "O 76%"}, {"frequency_cm-1": 284, "symmetry": "A2 (∥ c)", "relative_intensity": 8, "raman_active": false, "kinetic_energy": "O 59%, Ge 26%, Si 16%"}, {"frequency_cm-1": 286, "symmetry": "E (⊥ c)", "relative_intensity": 2, "raman_active": true, "kinetic_energy": "O 71%, Ge 24%"}, {"frequency_cm-1": 290, "symmetry": "A1", "relative_intensity": null, "raman_active": true, "kinetic_energy": "O 85%"}, {"frequency_cm-1": 296, "symmetry": "E (⊥ c)", "relative_intensity": 0, "raman_active": true, "kinetic_energy": "O 70%, Si 22%"}, {"frequency_cm-1": 318, "symmetry": "A1", "relative_intensity": null, "raman_active": true, "kinetic_energy": "O 69%, Si 23%"}, {"frequency_cm-1": 340, "symmetry": "E (⊥ c)", "relative_intensity": 4, "raman_active": true, "kinetic_energy": "O 75%, Si 21%"}, {"frequency_cm-1": 344, "symmetry": "A1", "relative_intensity": null, "raman_active": true, "kinetic_energy": "O 93%"}, {"frequency_cm-1": 345, "symmetry": "A2 (∥ c)", "relative_intensity": 3, "raman_active": false, "kinetic_energy": "O 73%, Si 20%"}, {"frequency_cm-1": 357, "symmetry": "E (⊥ c)", "relative_intensity": 8, "raman_active": true, "kinetic_energy": "O 72%, Si 25%"}, {"frequency_cm-1": 380, "symmetry": "A2 (∥ c)", "relative_intensity": 2, "raman_active": false, "kinetic_energy": "O 75%, Si 17%"}, {"frequency_cm-1": 395, "symmetry": "E (⊥ c)", "relative_intensity": 0, "raman_active": true, "kinetic_energy": "O 87%"}, {"frequency_cm-1": 402, "symmetry": "A1", "relative_intensity": null, "raman_active": true, "kinetic_energy": "O 85%"}, {"frequency_cm-1": 403, "symmetry": "E (⊥ c)", "relative_intensity": 16, "raman_active": true, "kinetic_energy": "O 76%, Si 16%"}, {"frequency_cm-1": 420, "symmetry": "E (⊥ c)", "relative_intensity": 4, "raman_active": true, "kinetic_energy": "O 85%"}, {"frequency_cm-1": 424, "symmetry": "E (⊥ c)", "relative_intensity": 3, "raman_active": true, "kinetic_energy": "O 76%, Si 23%"}, {"frequency_cm-1": 433, "symmetry": "A2 (∥ c)", "relative_intensity": 1, "raman_active": false, "kinetic_energy": "O 86%"}, {"frequency_cm-1": 451, "symmetry": "E (⊥ c)", "relative_intensity": 17, "raman_active": true, "kinetic_energy": "O 79%, Si 18%"}, {"frequency_cm-1": 455, "symmetry": "A1", "relative_intensity": null, "raman_active": true, "kinetic_energy": "O 96%"}, {"frequency_cm-1": 467, "symmetry": "A2 (∥ c)", "relative_intensity": 14, "raman_active": false, "kinetic_energy": "O 72%, Si 22%"}, {"frequency_cm-1": 471, "symmetry": "A1", "relative_intensity": null, "raman_active": true, "kinetic_energy": "O 72%, Si 28%"}, {"frequency_cm-1": 490, "symmetry": "E (⊥ c)", "relative_intensity": 3, "raman_active": true, "kinetic_energy": "O 73%, Si 22%"}, {"frequency_cm-1": 498, "symmetry": "A2 (∥ c)", "relative_intensity": 5, "raman_active": false, "kinetic_energy": "O 70%, Si 28%"}, {"frequency_cm-1": 579, "symmetry": "E (⊥ c)", "relative_intensity": 7, "raman_active": true, "kinetic_energy": "O 49%, Si 36%, Ge 15%"}, {"frequency_cm-1": 599, "symmetry": "A1", "relative_intensity": null, "raman_active": true, "kinetic_energy": "O 56%, Si 31%"}, {"frequency_cm-1": 604, "symmetry": "E (⊥ c)", "relative_intensity": 0, "raman_active": true, "kinetic_energy": "O 48%, Si 35%, Ge 16%"}, {"frequency_cm-1": 654, "symmetry": "E (⊥ c)", "relative_intensity": 7, "raman_active": true, "kinetic_energy": "O 48%, Si 38%"}, {"frequency_cm-1": 655, "symmetry": "A2 (∥ c)", "relative_intensity": 12, "raman_active": false, "kinetic_energy": "Si 45%, O 36%, Ge 19%"}, {"frequency_cm-1": 672, "symmetry": "A1", "relative_intensity": null, "raman_active": true, "kinetic_energy": "Si 53%, O 43%"}, {"frequency_cm-1": 690, "symmetry": "A2 (∥ c)", "relative_intensity": 0, "raman_active": false, "kinetic_energy": "Si 49%, O 35%, Ge 16%"}, {"frequency_cm-1": 724, "symmetry": "E (⊥ c)", "relative_intensity": 0, "raman_active": true, "kinetic_energy": "Si 64%, O 32%"}, {"frequency_cm-1": 740, "symmetry": "E (⊥ c)", "relative_intensity": 0, "raman_active": true, "kinetic_energy": "Si 53%, O 41%"}, {"frequency_cm-1": 743, "symmetry": "A1", "relative_intensity": null, "raman_active": true, "kinetic_energy": "Si 62%, O 34%"}, {"frequency_cm-1": 777, "symmetry": "E (⊥ c)", "relative_intensity": 13, "raman_active": true, "kinetic_energy": "Si 74%, O 25%", "motion": "stretches Si–O"}, {"frequency_cm-1": 786, "symmetry": "A2 (∥ c)", "relative_intensity": 5, "raman_active": false, "kinetic_energy": "Si 84%, O 15%", "motion": "stretches Si–O"}, {"frequency_cm-1": 813, "symmetry": "E (⊥ c)", "relative_intensity": 0, "raman_active": true, "kinetic_energy": "Si 82%, O 18%", "motion": "stretches Si–O"}, {"frequency_cm-1": 989, "symmetry": "A2 (∥ c)", "relative_intensity": 13, "raman_active": false, "kinetic_energy": "O 75%, Si 23%", "motion": "stretches Si–O"}, {"frequency_cm-1": 993, "symmetry": "E (⊥ c)", "relative_intensity": 16, "raman_active": true, "kinetic_energy": "O 78%, Si 19%", "motion": "stretches Si–O"}, {"frequency_cm-1": 1001, "symmetry": "E (⊥ c)", "relative_intensity": 100, "raman_active": true, "kinetic_energy": "O 76%, Si 22%", "motion": "stretches Si–O"}, {"frequency_cm-1": 1009, "symmetry": "A1", "relative_intensity": null, "raman_active": true, "kinetic_energy": "O 80%, Si 18%", "motion": "stretches Si–O"}, {"frequency_cm-1": 1011, "symmetry": "E (⊥ c)", "relative_intensity": 51, "raman_active": true, "kinetic_energy": "O 79%, Si 18%", "motion": "stretches Si–O"}, {"frequency_cm-1": 1020, "symmetry": "A2 (∥ c)", "relative_intensity": 74, "raman_active": false, "kinetic_energy": "O 74%, Si 24%", "motion": "stretches Si–O"}, {"frequency_cm-1": 1060, "symmetry": "E (⊥ c)", "relative_intensity": 51, "raman_active": true, "kinetic_energy": "O 75%, Si 25%", "motion": "stretches Si–O"}, {"frequency_cm-1": 1076, "symmetry": "A1", "relative_intensity": null, "raman_active": true, "kinetic_energy": "O 76%, Si 24%", "motion": "stretches Si–O"}, {"frequency_cm-1": 1076, "symmetry": "A2 (∥ c)", "relative_intensity": 30, "raman_active": false, "kinetic_energy": "O 77%, Si 23%", "motion": "stretches Si–O"}, {"frequency_cm-1": 1101, "symmetry": "A1", "relative_intensity": null, "raman_active": true, "kinetic_energy": "O 84%, Si 16%", "motion": "stretches Si–O"}, {"frequency_cm-1": 1105, "symmetry": "E (⊥ c)", "relative_intensity": 3, "raman_active": true, "kinetic_energy": "O 80%, Si 20%", "motion": "stretches Si–O"}, {"frequency_cm-1": 1121, "symmetry": "E (⊥ c)", "relative_intensity": 0, "raman_active": true, "kinetic_energy": "O 85%", "motion": "stretches Si–O"}, {"frequency_cm-1": 1143, "symmetry": "A2 (∥ c)", "relative_intensity": 9, "raman_active": false, "kinetic_energy": "O 74%, Si 25%", "motion": "stretches Si–O"}, {"frequency_cm-1": 1143, "symmetry": "E (⊥ c)", "relative_intensity": 23, "raman_active": true, "kinetic_energy": "O 81%, Si 19%", "motion": "stretches Si–O"}, {"frequency_cm-1": 1151, "symmetry": "A1", "relative_intensity": null, "raman_active": true, "kinetic_energy": "O 77%, Si 22%", "motion": "stretches Si–O"}, {"frequency_cm-1": 1170, "symmetry": "E (⊥ c)", "relative_intensity": 0, "raman_active": true, "kinetic_energy": "O 78%, Si 22%", "motion": "stretches Si–O"}]}, "structure": {"cell": {"a": 9.877, "c": 5.465}, "sites": [["Ge", "3a", 0.2359, 0, "2/3"], ["Si", "3a", 0.7296, 0, "2/3"], ["Si", "6c", 0.232, 0.5026, 0.6811], ["O", "6c", 0.0582, 0.8527, 0.5585], ["O", "6c", 0.0658, 0.3701, 0.5717], ["O", "6c", 0.1408, 0.7072, 0.2306], ["O", "6c", 0.2095, 0.6407, 0.7957]], "relaxed_in": "r²SCAN", "starting_structure": "an ordered model of a disordered alloy, made by putting other elements into a structure from the Materials Project or the Crystallography Open Database and relaxing it with the learned potential PET-OMat"}, "ground_state": {"method": "r²SCAN", "program": "dft", "energy_above_hull_meV_per_atom": 22, "magnetic_order": "none"}, "notes_on_the_results": {"notes": ["The Born charges, as means over directions and each element's atoms, are 3.35 for Ge, 3.41 for Si and −1.70 for O. A line's dipole needn't follow from the mean Born charges, since their principal values run from −2.91 to −1.03 for O."]}, "run_times": {"this_property": ["r²SCAN DFPT Γ-point phonons, permittivity and Born charges with their ground state (36 atoms, 36 k-points, further k-points of its own for the field's response): 1.9 min on 16 vCPUs (AMD EPYC)."]}}